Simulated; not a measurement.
{"formula": "Ac2ONBr", "space_group": "I-4m2", "property": "band gap", "method": {"name": "HSE06, without phonons or spin–orbit coupling, but for the values that name the coupling", "program": "dft", "known_error": "In our tests on 150 semiconductors to which it gave 1 to 4 eV, HSE06 missed the measured gap by 0.3 eV on average, and was up to about 1 eV too narrow in ionic ones."}, "notes": ["The change that spin–orbit coupling makes to the gap is from HSE06 made self-consistent with it.", "Coordinates of k are in the reciprocal axes of the conventional cell."], "structure": {"cell": {"a": 4.253, "c": 13.556}, "sites": [["Ac", "4e", 0, 0, 0.3381], ["O", "2c", 0, 0.5, 0.25], ["N", "2d", 0, 0.5, 0.75], ["Br", "2a", 0, 0, 0]], "relaxed_in": "r²SCAN+rVV10", "starting_structure": "a calculated one from the Alexandria database"}, "values": {"band_gap_eV": 1.77, "gap_type": "indirect", "valence_top_at": "zone-boundary point k = (0.5, 0.5, 0)", "conduction_bottom_at": "Γ", "least_direct_gap_eV": 2.66, "least_direct_gap_at": "Γ", "band_gap_with_spin_orbit_eV": 1.75, "least_direct_gap_with_spin_orbit_eV": 2.61}, "ground_state": {"method": "r²SCAN+rVV10", "program": "dft", "energy_above_hull_meV_per_atom": 15, "band_gap_eV": 1.3, "band_gap_with_spin_orbit_eV": 1.28, "magnetic_order": "none"}, "run_times": {"this_property": ["HSE06 single point with band energies, 2 runs (5 atoms): 13 s (32 k-points, bands at 1 k-point) and 26 s (147 k-points, bands at 3 k-points) on 16 vCPUs (Intel Xeon).", "HSE06+SOC single point with band energies (5 atoms, 32 k-points, bands at 1 k-point): 2.5 min on 16 vCPUs (Intel Xeon).", "Together these used 50 vCPU-minutes."]}}